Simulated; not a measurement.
{"formula": "ZnMnSi2O6", "space_group": "C2/c", "property": "lattice thermal conductivity", "of": {"temperature_K": 300}, "method": {"name": "the phonons' Boltzmann equation with three-phonon, four-phonon and isotope scattering but none by spins, and wave-like tunnelling between branches, on forces from r²SCAN+U", "program": "The DFT code, phono3py 4.13 and FourPhonon 1.3, with our own scripts for the force constants", "known_error": "In our test of r²SCAN near 300 K on 44 crystals that are bonded in three dimensions, it lay typically 13% above single crystals' measured values and 50% above polycrystals', and one in ten was off by a factor of 2. None of those was a metal or a magnet, or held hydrogen."}, "notes": ["The crystal is taken as perfectly ordered, and any mixing of its elements on one kind of site, as in a solid solution, would usually lower the conductivity, and greatly if their masses differ widely.", "The conductivity is a mean over directions, for the perfect lattice as it is at 0 K, whether or not that survives to this temperature.", "The force constants were fitted to the forces in 36 randomly displaced supercells, with Born charges found by perturbation theory with PBEsol+U, on the crystal as relaxed in that, with a U of 3.9 eV on Mn.", "The forces are those of the antiferromagnetic state that was calculated, at 0 K. Heat that the spins carry is left out, and so is their scattering of phonons. That scattering would lower the lattice's part, above all where the spins are disordered. In our test at 300 K, MnF₂, MnO and MnTe, and NiO and Fe₂O₃ with a U, came out at 0.7 to 1.4 times their measured conductivities, but Cr₂O₃ at 3.4 times.", "The strongest bonds set the cubic forces' share, which says little of a loosely held atom.", "The carriers' medians are weighted by the heat that each mode carries, and that of the free path needn't be the product of the other two. These medians follow whichever modes still carry the heat, so more scattering can raise them.", "The carriers' speed along a direction is only its part that way, and the figures that name no direction are of the mean.", "Branches are counted from the lowest at each wavevector.", "The phonons' mesh has 350 wavevectors, and a listed mode's share of the heat is that of all its equivalent wavevectors together. The modes nearest Γ also stand for the longer waves that the mesh misses, so their shares, and those of the lowest frequencies, depend on the mesh.", "Tunnelling between branches is in the conductivity, and is left out of the shares of the heat and of the medians.", "An element's sites are numbered in the order in which the structure lists them.", "The heat capacity and the diffusivity too are the vibrations' alone.", "Wavevectors q are in the reciprocal axes of the conventional cell.", "The remaining notes are on the crystal's structure and ground state.", "In our tests on oxides of divalent Mn or Ni, the gap in r²SCAN with a U was mostly too narrow, by up to 1.8 eV.", "r²SCAN+U can choose the wrong magnetic order, or give one to a crystal that really has none."], "structure": {"cell": {"a": 9.823, "b": 9.398, "c": 5.355, "beta": 110.96}, "sites": [["Zn", "4e", 0, 0.236, 0.25], ["Mn", "4e", 0, 0.8941, 0.25], ["Si", "8f", 0.1958, 0.4172, 0.7186], ["O", "8f", 0.1177, 0.266, 0.6167], ["O", "8f", 0.1265, 0.0867, 0.1627], ["O", "8f", 0.1451, 0.4756, 0.9599]], "relaxed_in": "r²SCAN+U (U = 1.7 eV on Mn)", "starting_structure": "a calculated one from the Materials Project"}, "values": {"conductivity_W_per_m_K": 5.1, "conductivity_by_axis_W_per_m_K": {"a": 3.7, "b": 3.6, "c": 7.2}, "principal_conductivities_W_per_m_K": [3.6, 3.7, 7.9], "isotopically_pure_conductivity_W_per_m_K": 5.1, "conductivity_in_100_nm_grains_W_per_m_K": 3.8, "conductivity_by_axis_within_one_100_nm_grain_W_per_m_K": {"a": 2.8, "b": 2.6, "c": 5.9}, "frequency_below_which_heat_is_carried_in_100_nm_grains_cm-1": {"50%": 88, "90%": 357}, "percent_of_heat_by_the_lowest_three_branches_in_100_nm_grains": 54, "lattice_thermal_diffusivity_mm2_per_s": 2.1, "isochoric_heat_capacity_MJ_per_m3_K": 2.43, "heat_carriers": {"median_free_path_nm": 25, "median_speed_km_per_s": 3.3, "median_lifetime_ps": 6.5, "percent_of_heat_capacity_that_carries_half_the_heat": 0.91}, "heat_carriers_along_the_best_direction": {"median_speed_km_per_s": 2.7, "median_lifetime_ps": 5.5, "percent_of_heat_capacity_that_carries_half_the_heat": 0.87}, "heat_carriers_along_the_worst_direction": {"median_speed_km_per_s": 2.6, "median_lifetime_ps": 8.8, "percent_of_heat_capacity_that_carries_half_the_heat": 0.27}, "frequency_below_which_heat_is_carried_cm-1": {"50%": 72, "90%": 283}, "percent_of_heat_by_frequency_cm-1": {"0 to 100": 66, "100 to 200": 18, "200 to 300": 7, "300 to 400": 2, "400 to 500": 1, "500 to 600": 1, "over 600": 4}, "percent_of_heat_by_branch": {"1": 26, "2": 22, "3": 17, "4": 2, "5": 1, "6": 1, "7 to 60": 30}, "modes_that_carry_the_most_heat": [{"branch": 3, "at": "q = (1/5, 0, 0)", "equivalent_wavevectors": 2, "frequency_cm-1": 48, "speed_km_per_s": 6.8, "lifetime_ps": 25, "percent_of_heat": 4.2}, {"branch": 2, "at": "q = (0, 0, 1/7)", "equivalent_wavevectors": 2, "frequency_cm-1": 40, "speed_km_per_s": 4.0, "lifetime_ps": 41, "percent_of_heat": 3.1}, {"branch": 1, "at": "q = (1/5, 1/5, 0)", "equivalent_wavevectors": 4, "frequency_cm-1": 29, "speed_km_per_s": 3.0, "lifetime_ps": 46, "percent_of_heat": 2.7}, {"branch": 3, "at": "q = (0, 1/5, 0)", "equivalent_wavevectors": 2, "frequency_cm-1": 41, "speed_km_per_s": 5.7, "lifetime_ps": 20, "percent_of_heat": 2.4}, {"branch": 2, "at": "q = (0, 1/5, 0)", "equivalent_wavevectors": 2, "frequency_cm-1": 29, "speed_km_per_s": 4.0, "lifetime_ps": 40, "percent_of_heat": 2.3}, {"branch": 1, "at": "q = (1/5, 0, 0)", "equivalent_wavevectors": 2, "frequency_cm-1": 28, "speed_km_per_s": 4.1, "lifetime_ps": 35, "percent_of_heat": 2.2}, {"branch": 3, "at": "q = (0, 0, 1/7)", "equivalent_wavevectors": 2, "frequency_cm-1": 76, "speed_km_per_s": 6.6, "lifetime_ps": 9.6, "percent_of_heat": 2.0}, {"branch": 1, "at": "q = (0, 0, 1/7)", "equivalent_wavevectors": 2, "frequency_cm-1": 34, "speed_km_per_s": 3.4, "lifetime_ps": 32, "percent_of_heat": 1.8}], "heat_capacity_weighted_anharmonic_linewidth_percent_of_frequency": 2.3, "cubic_forces_at_classical_thermal_displacements_percent_of_harmonic": 14, "four_phonon_percent_of_heat_carrying_phonons_scattering": 8, "tunnelling_percent_of_conductivity": 11}, "ground_state": {"method": "r²SCAN+U", "program": "dft", "energy_above_hull_meV_per_atom": 11, "magnetic_order": "antiferromagnetic"}, "notes_on_the_results": {"notes": ["The direction of the lowest principal value lies along b.", "The conductivity would be 9% higher without four-phonon scattering, and 1% lower in the relaxation-time approximation.", "Our own correction for the longest sound waves, which phono3py's mesh samples poorly, gives 14% of the conductivity.", "The grains' walls are taken to scatter every phonon. The conductivity in grains includes 0.54 W/(m K) of tunnelling, which was calculated again with the walls' scattering added to the modes' widths. The values by axis within one grain include tunnelling.", "Tunnelling isn't calculated again for the mean values without four-phonon scattering and with one isotope of each element, but is held at 0.54 W/(m K).", "By the fitted force constants, the lowest optical mode at Γ is 103 cm⁻¹, with 70% of its kinetic energy on O (59% on O3 and 11% on O1) and 11% on Zn; and the lowest mode of the waves that double the cell, at the zone-boundary point q = (1, 0, 0), is 56 cm⁻¹, with 62% of its kinetic energy on O (48% on O3), 16% on Zn and 15% on Si. A mode can be low because its atoms are heavy, so these shares needn't show which atom is held most loosely.", "A separate calculation of its harmonic spectrum, by frozen waves, found no imaginary mode at its own wavevectors."]}, "run_times": {"this_property": ["Drawing of randomly displaced supercells: 3 s on 4 vCPUs (AMD EPYC).", "r²SCAN+U single point, 40 runs (spin-polarised): from 16 s (120 atoms, 2 k-points) to 76 s (200 atoms, 4 k-points) on 16 vCPUs, summing to 28 min.", "PBEsol+U single point, 2 runs (40 atoms, spin-polarised): 21 s (20 k-points) and 68 s (84 k-points) on 4 vCPUs (Intel Xeon).", "PBEsol+U relaxation (40 atoms, 20 k-points, spin-polarised, 6 steps): 1.8 min on 4 vCPUs (AMD EPYC 7R43).", "PBEsol+U single point with band energies, 2 runs (40 atoms, 84 k-points, spin-polarised): 25 s (bands at 11 k-points) and 30 s (bands at 66 k-points) on 16 vCPUs.", "PBEsol+U DFPT permittivity and Born charges with their ground state (40 atoms, 45 k-points, further k-points of its own for the field's response, spin-polarised): 2.3 min on 16 vCPUs (AMD EPYC).", "phono3py and FourPhonon, phonon Boltzmann transport with three-phonon scattering and randomly sampled four-phonon processes, after a fit of force constants to given forces (20 atoms, 350 three-phonon q-points): 4.8 min on 16 vCPUs (Intel Xeon).", "Together these used 9.8 vCPU-hours."]}}